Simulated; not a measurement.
{"formula": "SiAs", "space_group": "C2/m", "property": "point defect", "of": {"defect": "N on As's site", "site": ["As", "4i", 0.3342, 0, 0.3282]}, "method": {"name": "r²SCAN+rVV10 supercell at one k-point, searched from several starting structures in PBEsol, corrected for its size, and set against HSE06's band edges", "program": "VASP 6.6.1, with our DFT code for the band edges and the permittivity, and pydefect 0.10.1 for the correction", "known_error": "This sort of defect wasn't checked systematically, but donors' levels deeper than 0.1 eV were 0.4 eV from measured ones on average, and anion vacancies' 0.6 eV; formation energies were 0.5 eV off for Schottky and Frenkel pairs, nearly all in halides, and a like calculation of neutral oxygen vacancies was 0.8 eV off."}, "notes": ["Charges from +2 to −2 were calculated, in a supercell of 48 atoms whose images lie 9.8 Å apart. There, at one mean-value k-point, away from Γ, VASP relaxed 16 defect structures with PBEsol, and then, with r²SCAN+rVV10, the best at each charge that the defect held. A relaxation stops, often at its first step in the second functional, once it is predicted to gain under 4 meV more in the first or 8 meV in the second, and that gain is counted. One that runs out of steps may have up to 50 meV left. The size correction (after Kumagai and Oba) uses a static permittivity of 7.7 to 11.7 by axis. Of three sites it is on the one that is lowest at a charge of 0, by 0.14 and 0.20 eV in PBEsol. Its other charges were started only there, and on another site its levels may differ.", "N₂ is taken as no richer than at 1000 K and 1 bar, and all else is at 0 K.", "An electron that might trap itself beside it wasn't sought. Only the nearest neighbours are listed, so longer bonds may be left out.", "The remaining notes are on the crystal's structure and ground state.", "The gap in r²SCAN+rVV10 is typically 20 to 30% too narrow, by our tests."], "structure": {"cell": {"a": 16.235, "b": 3.67, "c": 9.63, "beta": 107.04}, "sites": [["Si", "4i", 0.0665, 0, 0.0901], ["Si", "4i", 0.2629, 0, 0.7063], ["Si", "4i", 0.368, 0, 0.5853], ["As", "4i", 0.0383, 0, 0.322], ["As", "4i", 0.3342, 0, 0.3282], ["As", "4i", 0.3496, 0, 0.9524]], "relaxed_in": "r²SCAN+rVV10", "starting_structure": "a calculated one from the Open Quantum Materials Database"}, "values": {"host_band_gap_eV": 1.52, "stable_charges": [0], "transition_levels": [], "formation_energy_with_fermi_level_at_valence_band_top_eV": {"0": 1.65, "-2": 5.51}, "formation_energy_with_fermi_level_in_mid_gap_eV": 1.65, "growth_for_these_energies": {"favours_the_defect": "most", "chemical_potentials_from_elements_at_0_K_eV": {"N": -2.35, "As": -0.23}, "in_equilibrium_with": ["elemental Si", "solid Si₃N₄ from the Materials Project"]}}, "ground_state": {"method": "r²SCAN+rVV10", "program": "our DFT code", "energy_above_hull_meV_per_atom": 0, "magnetic_order": "none"}, "notes_on_the_results": {"notes": ["Aligned by the mean electrostatic potential, HSE06's valence-band top lies 0.18 eV below r²SCAN+rVV10's, and its conduction-band bottom 0.20 eV above r²SCAN+rVV10's, whose gap is 1.15 eV with the supercell's settings. Unless it is said below, a deep level stays put while those edges move, so its depth changes by that edge's shift.", "The defect is neutral at every Fermi level, with no level in the gap. No negative state was found to be stable in the gap (though the crossing (0/−2) lies only 0.40 eV inside the conduction band).", "At a charge of 0, it has 3 Si at 1.81 Å, where As had 3 Si at 2.38 Å, and lies 1.0 Å off the site."]}, "run_times": {"this_property": ["Our DFT code, r²SCAN single point, 2 runs (12 atoms): 6 s (36 k-points) and 26 s (144 k-points) on 4 vCPUs (Intel Xeon).", "Our DFT code, r²SCAN single point with band energies, 5 runs (12 atoms): from 7 s (36 k-points, bands at 15 k-points) to 22 s (36 k-points, bands at 90 k-points) on 4 vCPUs, summing to 61 s.", "Our DFT code, HSE06 single point with band energies (12 atoms, 60 k-points, bands at 4 k-points): 1.9 min on 16 vCPUs (AMD EPYC).", "Our DFT code, r²SCAN DFPT Γ-point phonons, permittivity and Born charges with their ground state (12 atoms, 96 k-points, further k-points of its own for the field's response): 77 s on 16 vCPUs (AMD EPYC).", "pydefect, finite-size charge corrections, 14 runs: 2 s each on 4 vCPUs (AMD EPYC), summing to 28 s.", "Its runs, timed or not, include those on the perfect crystal, and any on an element, but not those behind its hull of competing phases."]}}